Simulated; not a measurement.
{"film": "Ru", "face": "Ru(0001)", "precursor": "Ru(chd)(CO)3", "co_reactants": ["NH3"], "abbreviations": {"chd": "1,3-cyclohexadiene, C6H8", "C6H6": "benzene, C6H6"}, "about": "A calculated cycle of thermal atomic layer deposition (ALD), in growth on one face of the film itself, so it says nothing of nucleation on another material. Its values are calculated, and use a measurement only where they say so. The precursor and the process may never have been tried, and volatility wasn't calculated. * marks an adsorbed species, (g) a gas and (s) a solid. Formulas show which atoms are joined, and no multiple bonds.", "caveat": "In rev-vdW-DF2's tests of this slab with Cl, CO and an adatom, a finer k-mesh than the energies' moved an energy of adsorption by up to 0.01 eV (0.5%), a wider cell (where the site was the same) by 0.01 eV (0.6%), and more held layers by 0.07 eV (3.3%), where the percentages are of those energies' mean size.", "series": ["Thermal ALD on Ru(0001) with NH3, in which the metal's precursor changes", "Thermal ALD on Ru(0001) from Ru(chd)(CO)3, in which the co-reactant changes", "Thermal ALD from Ru(chd)(CO)3 and NH3, in which the film or its face changes"], "conditions": "Ru(chd)(CO)3 at 10 Pa for 2 s, then NH3 at 100 Pa for 10 s, each followed by 5 s in vacuum.", "method": {"slab": "The slab was cut from the crystal at rev-vdW-DF2's lattice (a = 2.711, c = 4.276 Å), and is 6.4 Å thick, with its lowest 50% of atoms held.", "dft": "Plane-wave PAW DFT in our DFT code. Each adsorbed fragment and each step was calculated alone on a slab about 11 to 14 Å wide. Learned potentials proposed poses and paths, and rev-vdW-DF2 gave the structures and the adsorbates' harmonic vibrations. r²SCAN+rVV10, optB88-vdW and RPBE are single points on those. optB88-vdW is close kin to rev-vdW-DF2, so their agreement shows little. RPBE has no dispersion, and can leave a molecule unbound on those structures, which acts as a false barrier to its landing, so its kinetics means little for bulky precursors.", "network": "The steps were listed by rule: the loss of each ligand, the scissions of small fragments, chosen transfers of H and of ligands, and the ways to volatile products. A step outside that list may be faster. A metal complex or silane that any of our cycles doses is taken only in the pose in which it lands, even where a step makes it on the face. Some have a form that is lower by 0.2 to about 2 eV, so such a step can be far too slow. A larger ligand breaks down only by the one or two routes that a rough search with the learned potential PET-MAD found easiest, and takes H in one order. That choice matters: for one Ru precursor, adding other cycles' carbon fragments cut the growth 7 to 600 times, and the precursor's own deposition thousands of times.", "rates": "Harmonic transition-state theory, on the adsorbates' own modes less a saddle's lowest, with those under 50 cm⁻¹ raised to that, and ideal gases with their full entropy. There's no tunnelling, and equivalent paths count once. Diffusion and a molecule's landing in its adsorbed state are assumed to have no barrier. An atom joins or leaves a solid, with no barrier, as a bare adatom. On a flat face a lone one usually lies well above the solid, so the last ligand may leave more easily at a real step or island. A metal atom can also do so with one of the face's O, as at a kink, and in a further run with one halogen. Either can give etching, which may or may not be real. Where DFT's layers of a compound film's own elements, or of Al or Zn, gather into islands, atoms also pass straight between those and the solids, which can speed etching as well as growth, though a step's values are a lone adatom's. Other atoms first have to leave theirs.", "simulation": "Our own mean-field rate equations, with 15 sites a nm² and nothing fitted to measurements, ran from the clean face for up to 100 cycles. Residues can go on building up for thousands, so even a growth that isn't marked as still changing may later fall, or stop. By-products never return, one with a metal, Si or B but no C or H leaves no faster than its vapour pressure in that functional allows (where it isn't also a reactant, and the calculated solids and 100 Pa of O2 can make it up; RPBE's is often many powers of ten above the others', and can give false etching), and the face keeps its structure. In a cycle, residues stay on top and block the face, and a solid that their chemical potentials favour is only noted. The precursor was also run by itself, on the steps that all its cycles on this face share, and once more with its metal's carbides, nitrides, oxides and phosphides free to grow and one atomic layer of the film within reach. Any carbon of its own can also become graphite, with no barrier, in a third such run, and in no other. In those three its own O, and its N except on a nitride, are crowded as its other fragments are. No other solid has a surface of its own, so the model can miss the growth of an oxide that ends a real window. The cycles ended sooner only where they repeated exactly, or were very slow to integrate. Any others are marked as still changing if their deposit varied by over 5% plus 0.005 atoms a nm² in the last 30, unless they swing. A swing's mean can depend on the time steps. Bare foreign adatoms that are under 1e-20 a site name no solid, unless the face also holds islands of them, or bare carbon chains.", "crowding": "A fragment's binding weakens as in DFT's layers of it, or of one with the same two or more atoms other than H, and steeply beyond the densest, which a small cell can make too sharp for a large ligand. Any other, and NH3, is raised by the layer's spreading pressure times its van der Waals footprint, and if it's volatile by at most its binding. Any attraction in DFT's layers is left out, unless single atoms gather into islands. A gas with a calculated vapour pressure counts as volatile above 1e-4 Pa, a sharp switch that can itself start or stop the growth. Only this cycle's own layers lend their curves, so another cycle on this face may crowd the same fragment differently. A molecule that may lie on top of the layer takes almost no room, so one that evaporates slowly can pile up past a layer. A metal complex's saddle is raised as its reactants are, and any other by the mean of its two sides. There are no hydrogen bonds between unlike species, so NH3 and H2O are hindered too much. In 5678 of our rev-vdW-DF2 calculations of a fragment or a saddle in a layer of another, made after this rule was chosen, the mean rise was 0.52 eV, and 0.80 eV by this rule, whose mean error was 0.50 eV (77% of the rises' mean size). 40% of those layers were of O, CO, Cl or F, and 75% on pure metals. A full layer can jam, since a step's products need their whole size in it, which can give a false lack of growth. Growth can be very sensitive to those sizes: making one residue 7% smaller cut one cycle's a hundredfold, and giving fragments that differ only in H their own sizes, in place of one, moved some onsets by over 200 K, in several functionals alike. The model also assumes that H crowds only H, that bare metal atoms crowd only each other, that a co-reactant's own O, N, halogen, Si, B, Al or Zn species crowd only each other (but for O beside a halide or oxide precursor), and that all the rest crowd each other. In DFT's layers those groups do crowd each other. The assumption stands in for a real layer's defects and for reactions on top of it, so the groups' amounts can add up to more than a real face holds. One further run has a single group. Where a layer was calculated in two cells, and its lone fragment binds more strongly in the wider one than in the narrower, that gain is left out, as is any smaller repulsion."}, "checks_against_measurements": ["This model missed our pass mark against published processes (70% of each outcome right, and temperatures within 50 K, better than guessing their median and 75% in order). So did an earlier version, whose cases guided its changes. It ran at its own doses, on flat faces, and is fitted to no case, but wasn't built blind to any. Growth counted, self-limited or not, at any temperature that the paper tried, unless one foreign solid stayed favoured. The figures are rev-vdW-DF2's. Its new cases are too few for a pass. Of 6 processes that grew the metal, it grew it in 3, but all of those are just old cases with one more dose. In 6 that grew an oxide or a nitride, it grew no metal, but nothing else either. For 7 precursors, its temperatures of decomposition were a mean 219 K from the published ones (42% of the absolute temperature; +162 K with its sign), or 120 K (23%; +40 K) if their carbon can become graphite, against 85 K for guessing their median. Many of the published ones are only upper bounds, and one is disputed. On the old cases, which are no test of the changes, it grew the metal in 19 of the 24 that did (RPBE in 4, and rev-vdW-DF2 in 2 if every adsorbate crowds every other), and wrongly in 3 of the 11 that didn't. It was off by 78 K (16%; +58 K) in 18 lowest reported temperatures of growth, against 47 K for guessing, and by 267 K (50%; +255 K) in 8 of decomposition, or 126 K (24%; +37 K) with graphite, against 86 K. Temperatures outside 50 to 650 °C count as those ends, and without graphite 9 of the 15 precursors didn't decompose below 650 °C. Most of the processes that grew the metal burn the ligands of Ru, Rh or Ir, and none confirms the model's growth from a chloride, or of a silicide or an aluminide.", "Against the tabulated enthalpies of 26 whole reactions of 12 precursors (halides, carbonyls and RuO₄), for each molecule of precursor, the mean absolute error was 1.57 eV (47% of the mean size) in rev-vdW-DF2, 1.59 (47%) in r²SCAN+rVV10, 1.94 (57%) in optB88-vdW and 1.76 (52%) in RPBE. Every one was too far uphill in every method, so the methods' spread doesn't show this error. VASP repeated three of them in all but RPBE, and was a further 0.05 to 0.36 eV uphill (2% to 13% of the error). In rev-vdW-DF2, 93 differences between them of over 0.3 eV (5.1 on average) were 15% off, and 95% had the right sign. So rev-vdW-DF2 missed our pass mark (0.5 eV and 15%). For 3 that burn two precursors' ligands, the mean absolute error was 5.53 eV (8.9% of the mean size) in rev-vdW-DF2, 4.46 (7.1%) in r²SCAN+rVV10, 5.67 (9.1%) in optB88-vdW and 4.88 (7.8%) in RPBE. So rev-vdW-DF2 missed our pass mark (the same).", "Against 15 barriers of small molecules on Ru, Rh, Ir and NiAl, derived from measurements (three are those of functionals that match molecular beams, one of them RPBE), the mean absolute error was 0.41 eV (46% of the mean size) in rev-vdW-DF2, 0.50 (55%) in r²SCAN+rVV10, 0.35 (39%) in optB88-vdW and 0.16 (18%) in RPBE. On average rev-vdW-DF2 put the 7 from the gas 0.56 eV (77%) too low, the 5 splittings on the surface 0.29 eV (31%) too low and the 3 recombinations 0.28 eV (22%) too high. In rev-vdW-DF2, 29 differences between them of over 0.2 eV (0.87 on average) were 58% off, and 86% had the right sign. So rev-vdW-DF2 missed our pass mark (0.2 eV and 25%, with differences under 50% off and 85% right in sign). RPBE met it. Trends between faces are barely tested. No measured case had a halogen, a precursor or a large ligand, or was on Mo or a silicide.", "Against 9 binding energies of H, O and small molecules on Ru, Rh and Ir, derived from measurements, the mean absolute error was 0.33 eV (29% of the mean size) in rev-vdW-DF2, 0.49 (43%) in r²SCAN+rVV10, 0.33 (29%) in optB88-vdW and 0.29 (25%) in RPBE. In rev-vdW-DF2, all of them were too strong. RPBE's error is mostly that of NH₃ and two alkanes, which it binds too weakly or not at all. In rev-vdW-DF2, 7 differences between them of over 0.2 eV (0.61 on average) were 25% off, and 100% had the right sign. So rev-vdW-DF2 missed our pass mark (0.2 eV and 25%, with differences under 50% off and 85% right in sign). Trends between faces are barely tested. No measured case had a halogen, a precursor or a large ligand, or was on Mo or a compound."], "this_network": {"fragments": 82, "steps": {"with a saddle": 113, "with no saddle on their lowest proposed path": 2, "with an estimated top": 3}, "layers": 17}, "how_steps_are_given": "Each functional's list is the reaction energy and the barrier (electronic, in eV), and log10 of the rate constant per second at 200, 300 and 400 °C. All are for the bare face, and count from reactants that lie apart, so crowding changes them. A rate is the constant times each reactant's coverage, and a landing's is for one site at its dose's pressure. The bonds and the prefactor are rev-vdW-DF2's, and the prefactor goes with the electronic barrier at 300 °C. The lists of fastest steps rank only scissions, chosen transfers and desorption, and not additions or most other reverse steps, which may be faster.", "cycle": {"simulation": "rev-vdW-DF2's at 100 °C", "outcome": "unlimited growth, with solid C favoured", "its last cycle's balance for each Ru atom, to two figures, without traces but with side reactions, which an endless supply of gas can make huge": "Ru(chd)(CO)3(g) → Ru(s) + C6H6(g) + 3 CO(g) + H2(g)", "doubt": "For its gases to leave at 100 °C, the model's crowding has to weaken their binding: C6H6's by at least 1.2 eV. On a real face they may stay, or react in another way.", "route": "One closed route along that cycle's net flows, for one unit of Ru. Others run beside it, so its net reaction needn't be the balance. On balance this route takes up no NH3.", "net": {"reaction": "Ru(chd)(CO)3(g) → Ru(s) + C6H6(g) + 3 CO(g) + H2(g)", "electronic energy, and free energy at 200, 300 and 400 °C with each gas at 1 bar, in eV": {"rev-vdW-DF2": [2.6, -0.44, -0.99, -1.54], "r²SCAN+rVV10": [2.89, -0.15, -0.7, -1.25], "optB88-vdW": [2.48, -0.57, -1.12, -1.66], "RPBE": [2.16, -0.88, -1.43, -1.98]}, "agreement": "The functionals agree on the sign at 300 °C, where they differ by up to 0.73 eV, or 69% of its mean size.", "by_other_methods": {"about": "Enthalpy at 298 K, partly from measurement. The gases and the solid's free atoms are in each method, in Gaussians, with rev-vdW-DF2's vibrations. The atoms condense by their elements' measured enthalpies of sublimation (CRC Handbook, 2000), and a compound forms from its elements in rev-vdW-DF2. It has no spin–orbit coupling, whose lowering of a heavy atom would put deposition further downhill. No rate or simulation uses it. Against the tabulated enthalpies of 12 reductions of gaseous halides and oxides by H₂, the mean absolute error was 0.46 eV (20% of the mean size) in ωB97M-V, 0.55 (23%) in ωB97M(2) and 0.35 (15%) in CCSD(T). So ωB97M-V missed our pass mark (0.5 eV and 15%). On the 26 reactions by which the slabs' methods were checked, the mean absolute error was 0.72 eV (21% of the mean size) in ωB97M-V, 0.85 (25%) in ωB97M(2) and 0.32 (9.4%) in CCSD(T). On the 3 that burn ligands, the mean absolute error was 1.68 eV (2.7% of the mean size) in ωB97M-V, 1.68 (2.7%) in ωB97M(2) and 0.32 (2.1%) in CCSD(T) (on the 1 that gave a value). No scored case had Rh or Ir.", "enthalpy_at_25_°C_eV": {"CCSD(T)": 1.58, "ωB97M-V": 1.03, "ωB97M(2)": 2.01}}}, "doses": [{"dose": "Ru(chd)(CO)3", "sum": "Ru(chd)(CO)3(g) → Ru(s) + C6H6(g) + 3 CO(g) + H2(g)", "steps": [{"step": "Ru(chd)(CO)3(g) → Ru(chd)(CO)3*", "rev-vdW-DF2": [-3.74, 0.0, 3.7, 3.7, 3.6], "r²SCAN+rVV10": [-4.39, 0.0, 3.7, 3.7, 3.6], "optB88-vdW": [-3.45, 0.0, 3.7, 3.7, 3.6], "RPBE": [-1.2, 0.0, 3.7, 3.7, 3.6]}, {"step": "Ru(chd)(CO)3* → Ru(cyclo[CH2CHCHCHCHCH])(CO)3* + H*", "rev-vdW-DF2": [-0.33, 0.54, 10.2, 10.9, 11.4], "r²SCAN+rVV10": [-0.39, 0.52, 10.5, 11.1, 11.6], "optB88-vdW": [-0.27, 0.59, 9.7, 10.5, 11.0], "RPBE": [0.07, 0.92, 6.2, 7.6, 8.6], "bonds_at_the_saddle": "C–H 1.42 Å", "log10_prefactor": 15.7}, {"step": "Ru(cyclo[CH2CHCHCHCHCH])(CO)3* → Ru(CO)3* + cyclo[CH2CHCHCHCHCH]*", "rev-vdW-DF2": [-1.02, 0.12, 12.1, 12.3, 12.5], "r²SCAN+rVV10": [-1.06, 0.16, 11.7, 12.0, 12.2], "optB88-vdW": [-1.04, 0.0, 13.0, 13.1, 13.1], "RPBE": [-1.02, 0.01, 13.0, 13.1, 13.1], "bonds_at_the_saddle": "Ru–C 2.49 Å", "log10_prefactor": 13.4}, {"step": "cyclo[CH2CHCHCHCHCH]* → C6H6* + H*", "rev-vdW-DF2": [-0.62, 0.47, 9.4, 10.1, 10.6], "r²SCAN+rVV10": [-0.7, 0.51, 9.0, 9.8, 10.3], "optB88-vdW": [-0.53, 0.53, 8.7, 9.5, 10.1], "RPBE": [-0.48, 0.55, 8.5, 9.4, 10.0], "bonds_at_the_saddle": "C–H 1.60 Å", "log10_prefactor": 14.2}, {"step": "C6H6* → C6H6(g)", "rev-vdW-DF2": [2.45, 2.45, -9.6, -5.1, -1.9], "r²SCAN+rVV10": [2.83, 2.83, -13.7, -8.5, -4.8], "optB88-vdW": [2.2, 2.2, -7.0, -2.9, -0.1], "RPBE": [0.64, 0.64, 9.6, 10.8, 11.6], "log10_prefactor": 16.4}, {"step": "Ru(CO)3* → Ru(CO)2* + CO*", "note": "Its top isn't a converged saddle, but is held where a learned potential's was.", "rev-vdW-DF2": [-0.11, 0.21, 11.0, 11.3, 11.6], "r²SCAN+rVV10": [-0.18, 0.24, 10.7, 11.1, 11.4], "optB88-vdW": [-0.08, 0.23, 10.8, 11.2, 11.5], "RPBE": [-0.05, 0.26, 10.4, 10.9, 11.2], "log10_prefactor": 13.2}, {"step": "Ru(CO)2* → Ru(CO)* + CO*", "rev-vdW-DF2": [0.18, 0.41, 9.1, 9.9, 10.5], "r²SCAN+rVV10": [0.25, 0.51, 8.0, 9.0, 9.7], "optB88-vdW": [0.07, 0.33, 10.0, 10.6, 11.1], "RPBE": [-0.23, 0.13, 12.1, 12.4, 12.6], "bonds_at_the_saddle": "Ru–O 3.27 Å", "log10_prefactor": 13.5}, {"step": "Ru(CO)* → Ru* + CO*", "rev-vdW-DF2": [-0.19, 0.27, 10.0, 10.5, 10.9], "r²SCAN+rVV10": [-0.21, 0.27, 9.9, 10.5, 10.8], "optB88-vdW": [-0.22, 0.26, 10.1, 10.5, 10.9], "RPBE": [-0.22, 0.31, 9.6, 10.2, 10.6], "bonds_at_the_saddle": "Ru–C 2.84 Å", "log10_prefactor": 12.9}, {"step": "CO* → CO(g)", "times": "3", "rev-vdW-DF2": [2.03, 2.03, -5.3, -1.7, 0.8], "r²SCAN+rVV10": [2.22, 2.22, -7.3, -3.4, -0.6], "optB88-vdW": [1.99, 1.99, -4.8, -1.3, 1.1], "RPBE": [1.65, 1.65, -1.2, 1.7, 3.7], "log10_prefactor": 16.2}, {"step": "2 H* → H2*, with no saddle by assumption", "note": "Many starts of H2* fell apart as they relaxed on the learned potential PET-MAD, so the simulation lets it split and rejoin with no saddle, beside any path that has one. DFT didn't test that.", "reaction_energy_eV": {"rev-vdW-DF2": 0.71, "r²SCAN+rVV10": 0.77, "optB88-vdW": 0.67, "RPBE": 0.66}}, {"step": "H2* → H2(g)", "rev-vdW-DF2": [0.52, 0.52, 9.1, 9.9, 10.5], "r²SCAN+rVV10": [0.69, 0.69, 7.3, 8.5, 9.3], "optB88-vdW": [0.44, 0.44, 9.9, 10.6, 11.1], "RPBE": [0.28, 0.28, 11.6, 12.0, 12.3], "log10_prefactor": 14.5}, {"step": "Ru* → Ru(s)", "reaction_energy_eV": {"rev-vdW-DF2": -1.34, "r²SCAN+rVV10": -1.37, "optB88-vdW": -1.26, "RPBE": -1.24}}]}]}, "competing_reactions": {"fastest_steps_of_each_reactant_and_ligand": {"Ru(chd)(CO)3*": [{"step": "Ru(chd)(CO)3* → Ru(chd)(CO)2* + CO*", "rev-vdW-DF2": [-0.52, 0.2, 11.0, 11.4, 11.7], "r²SCAN+rVV10": [-0.49, 0.23, 10.7, 11.2, 11.5], "optB88-vdW": [-0.64, 0.11, 12.0, 12.2, 12.4], "RPBE": [-0.77, 0.14, 11.6, 11.9, 12.1], "bonds_at_the_saddle": "Ru–C 2.72 Å", "log10_prefactor": 13.2}, {"step": "Ru(chd)(CO)3* → Ru(cyclo[CH2CHCHCHCHCH])(CO)3* + H*", "values": "as above"}, {"step": "Ru(chd)(CO)3* → Ru(CO)3* + chd*", "note": "Its top isn't a converged saddle, but is held where a learned potential's was.", "rev-vdW-DF2": [-0.57, 1.55, -2.1, 0.7, 2.6], "r²SCAN+rVV10": [-0.62, 1.54, -2.0, 0.8, 2.7], "optB88-vdW": [-0.6, 1.49, -1.4, 1.2, 3.1], "RPBE": [-0.31, 1.98, -6.7, -3.1, -0.6], "log10_prefactor": 14.3}, {"step": "Ru(chd)(CO)3* → Ru(chd)(CO)3(g)", "rev-vdW-DF2": [3.74, 3.74, -19.1, -12.2, -7.3], "r²SCAN+rVV10": [4.39, 4.39, -26.0, -17.9, -12.2], "optB88-vdW": [3.45, 3.45, -16.0, -9.6, -5.2], "RPBE": [1.2, 1.2, 8.0, 10.2, 11.7], "log10_prefactor": 20.7}], "NH3*": [{"step": "NH3* → NH3(g)", "rev-vdW-DF2": [1.19, 1.19, 3.7, 5.6, 7.0], "r²SCAN+rVV10": [1.3, 1.3, 2.4, 4.6, 6.1], "optB88-vdW": [1.17, 1.17, 3.9, 5.8, 7.2], "RPBE": [0.64, 0.64, 9.5, 10.4, 11.1], "log10_prefactor": 16.1}, {"step": "NH3* + O* → NH2* + OH*", "rev-vdW-DF2": [0.55, 1.15, 1.0, 3.0, 4.4], "r²SCAN+rVV10": [0.57, 1.22, 0.3, 2.4, 3.9], "optB88-vdW": [0.58, 1.14, 1.1, 3.1, 4.5], "RPBE": [0.66, 1.13, 1.2, 3.2, 4.6], "bonds_at_the_saddle": "N–H 2.07 Å, H–O 0.99 Å", "log10_prefactor": 13.1}, {"step": "NH3* → NH2* + H*", "rev-vdW-DF2": [-0.18, 1.21, 1.0, 3.0, 4.4], "r²SCAN+rVV10": [-0.24, 1.24, 0.7, 2.8, 4.2], "optB88-vdW": [-0.12, 1.27, 0.4, 2.5, 3.9], "RPBE": [-0.01, 1.36, -0.6, 1.7, 3.2], "bonds_at_the_saddle": "N–H 1.42 Å", "log10_prefactor": 13.7}], "chd*": [{"step": "chd* → cyclo[CH2CHCHCHCHCH]* + H*", "rev-vdW-DF2": [-0.78, 0.02, 13.0, 13.1, 13.1], "r²SCAN+rVV10": [-0.83, 0.02, 13.0, 13.1, 13.1], "optB88-vdW": [-0.72, 0.09, 13.0, 13.1, 13.1], "RPBE": [-0.64, 0.1, 12.9, 12.9, 13.0], "bonds_at_the_saddle": "C–H 1.39 Å", "log10_prefactor": 13.2}, {"step": "chd* → chd(g)", "rev-vdW-DF2": [2.48, 2.48, -8.4, -3.8, -0.6], "r²SCAN+rVV10": [2.89, 2.89, -12.8, -7.4, -3.7], "optB88-vdW": [2.29, 2.29, -6.4, -2.1, 0.8], "RPBE": [0.72, 0.72, 10.3, 11.7, 12.6], "log10_prefactor": 18.0}], "CO*": [{"step": "CO* → CO(g)", "values": "as above"}, {"step": "CO* → C* + O*", "rev-vdW-DF2": [-0.25, 2.03, -8.7, -5.1, -2.5], "r²SCAN+rVV10": [-0.44, 2.07, -9.1, -5.4, -2.8], "optB88-vdW": [-0.18, 2.13, -9.8, -5.9, -3.2], "RPBE": [0.21, 2.42, -12.9, -8.5, -5.4], "bonds_at_the_saddle": "C–O 1.77 Å", "log10_prefactor": 12.8}]}, "the_precursor_alone": {"about": "One dose and purge of the precursor on the clean face at 400 °C, in rev-vdW-DF2's simulation.", "gases_given_off_less_taken_up_per_nm2": {"CO(g)": 370000, "H2(g)": 120000, "Ru(chd)(CO)3(g)": -120000, "C6H6(g)": 120000, "chd(g)": 2.4}, "left_on_each_nm2": {"CCHC*": 0.75, "C2*": 0.13}, "one_of_its_routes": "Ru(chd)(CO)3(g) → Ru(s) + C6H6(g) + 3 CO(g) + H2(g)", "steps": [{"step": "Ru(chd)(CO)3(g) → Ru(chd)(CO)3*", "values": "as above"}, {"step": "Ru(chd)(CO)3* → Ru(cyclo[CH2CHCHCHCHCH])(CO)3* + H*", "values": "as above"}, {"step": "Ru(cyclo[CH2CHCHCHCHCH])(CO)3* → Ru(CO)3* + cyclo[CH2CHCHCHCHCH]*", "values": "as above"}, {"step": "cyclo[CH2CHCHCHCHCH]* → C6H6* + H*", "values": "as above"}, {"step": "C6H6* → C6H6(g)", "values": "as above"}, {"step": "Ru(CO)3* → Ru(CO)2* + CO*", "values": "as above"}, {"step": "Ru(CO)2* → Ru(CO)* + CO*", "values": "as above"}, {"step": "Ru(CO)* → Ru* + CO*", "values": "as above"}, {"step": "CO* → CO(g)", "times": "3", "values": "as above"}, {"step": "2 H* → H2*", "rev-vdW-DF2": [0.71, 0.75, 5.9, 7.5, 8.5], "r²SCAN+rVV10": [0.77, 0.79, 5.4, 7.0, 8.2], "optB88-vdW": [0.67, 0.72, 6.4, 7.9, 8.9], "RPBE": [0.66, 0.7, 6.5, 7.9, 9.0], "bonds_at_the_saddle": "H–H 1.18 Å", "log10_prefactor": 14.1}, {"step": "H2* → H2(g)", "values": "as above"}, {"step": "Ru* → Ru(s)", "values": "as above"}]}, "by_thermodynamics": {"about": "Each reactant's most favourable overall reaction by itself or with the film, whatever its rate, among the calculated solids and this network's gases, by rev-vdW-DF2's free energy at 300 °C.", "Ru(chd)(CO)3": {"reaction": "Ru(chd)(CO)3(g) → Ru(s) + 11/2 C(s) + 3/2 CO2(g) + 2 CH4(g)", "electronic energy, and free energy at 200, 300 and 400 °C with each gas at 1 bar, in eV": {"rev-vdW-DF2": [-3.62, -4.99, -5.26, -5.51], "r²SCAN+rVV10": [-3.72, -5.1, -5.36, -5.61], "optB88-vdW": [-3.59, -4.96, -5.23, -5.48], "RPBE": [-2.92, -4.29, -4.55, -4.81]}, "agreement": "The functionals agree on the sign at 300 °C, where they differ by up to 0.81 eV, or 16% of its mean size."}, "NH3": {"reaction": "NH3(g) → 3/2 H2(g) + 1/2 N2(g)", "electronic energy, and free energy at 200, 300 and 400 °C with each gas at 1 bar, in eV": {"rev-vdW-DF2": [0.84, -0.01, -0.12, -0.24], "r²SCAN+rVV10": [0.99, 0.14, 0.03, -0.09], "optB88-vdW": [0.77, -0.08, -0.19, -0.31], "RPBE": [0.8, -0.05, -0.16, -0.28]}, "agreement": "The functionals disagree on the sign at 300 °C, where they differ by up to 0.22 eV, or 176% of its mean size."}}, "decomposition_in_the_gas": {"method": "Single points in Gaussian bases in our DFT code, on PBE0-D3(BJ) structures, for the single steps that a search with the learned potential OrbMol-v2 found likeliest. Saddles have transition-state theory's rates, and bonds that break without one a ceiling, from rejoining at every collision. The rates are for 10 Pa of the vapour in 100 Pa of N2, and are forward ones alone, so less is lost where the products rejoin. Surfaces, chains and routes of several steps aren't counted, and can be far faster. Against 5 measured rates of silanes' and aluminium alkyls' eliminations at high pressure, the rates were off by a mean factor of 18.1 in ωB97M-V, 19.8 in PBE0-D3(BJ) and 86.0 in r²SCAN-D4. As free-energy barriers, in ωB97M-V, 8 differences between them of over 0.2 eV (0.68 on average) were 29% off, and 100% had the right sign. So ωB97M-V missed our pass mark (tenfold, with differences under 50% off and 85% right in sign). No transition metal's rate was checked, nor the slowing at low pressure. These rates aren't in the simulation.", "Ru(chd)(CO)3": {"fastest_at_400_°C": "Ru(chd)(CO)3 → Ru(chd)(CO)2 + CO", "doubts": ["A cyclic diene can pass its hydrogens to the metal and on to another ligand, or lose them as H2, in several steps, which the total lacks."], "log10 of a ceiling on the calculated channels' forward rate per second at 200, 300 and 400 °C": {"ωB97M-V": [0.9, 4.0, 5.7], "PBE0-D3(BJ)": [-1.1, 2.3, 4.6], "r²SCAN-D4": [-1.6, 1.9, 4.3], "ωB97M(2)": [-0.6, 2.7, 4.9], "CCSD(T)": [0.6, 3.7, 5.6]}}, "NH3": {"fastest_at_400_°C": "NH3 → NH2 + H", "log10 of a ceiling on the calculated channels' forward rate per second at 200, 300 and 400 °C": {"ωB97M-V": [-38.2, -29.6, -23.6], "PBE0-D3(BJ)": [-36.8, -28.6, -22.7], "r²SCAN-D4": [-36.3, -28.1, -22.3], "ωB97M(2)": [-38.4, -29.8, -23.8], "CCSD(T)": [-37.9, -29.4, -23.5]}}}}, "simulated_growth": {"about": "Simulated every 25 °C. Growth is the metal's atoms a nm² in the last cycle, and counts from 0.15. It's unlimited, as in chemical vapour deposition, if it's over 30 or if a dose of the precursor by itself still deposits over a quarter as much after 200 to 1,900 s of it, on the shared steps, which lack any traps or routes that this cycle's add. That deposit may then still be changing, by tenfold or more. What one reactant deposits otherwise is named at about that share, and etching is a net loss of the metal. Such rates assume an endless supply of gas. Self-limited growth needn't be saturated, since the cycle may clear the residues that stop a reactant by itself. A window is where growth is self-limited, the metal's share of the deposit is within 9 at.% of the film's, the precursor doesn't go on depositing with its residues, and no foreign solid is named. One is named only if it's favoured at the end of every dose (in unlimited growth, of the precursor's), among the elements and the incomplete set of compounds, nearly all binary, that were calculated. The face also has to hold over one atom a nm² of each of its foreign elements, even if only in whole ligands, so a solid may be favoured within a window too. Of several, the one that gains most for each of its atoms is named, though another may be more stable. Where the cycles swing, and no solid passes that test in all of them, one that passes it in over half of them is named. All four functionals put every checked deposition from a halide, a carbonyl or RuO4 too far uphill, by about half of its enthalpy's mean size, so a lack of growth, or etching, may be false even where they agree.", "doubt": "The precursor's carbon has no sink in the model's main runs, so any that stays shuts the face, and limits the growth by assumption. A lack of deposition by the precursor alone, or a window's upper end, is therefore no sign that it's stable. In the other limit, if its carbon can also become graphite with no barrier, which may be too easy, the precursor alone first goes on depositing at 100 °C in rev-vdW-DF2. Only bare C atoms and chains become graphite, so any other fragments can jam the face, and delay that by over 100 K.", "rev-vdW-DF2": {"outcomes": {"50 to 75 °C": "no growth of Ru", "100 to 525 °C": "unlimited growth, with solid C favoured", "550 to 600 °C": "unlimited growth, with solid C favoured; the precursor by itself deposits more if its residues can form RuC (which is unstable to its elements at 300 °C, and so stands for an impure film)", "625 to 650 °C": "unlimited growth, with solid C favoured"}, "°C": [100, 200, 250, 300, 350, 400], "Ru in a cycle": [0.86, 43, 960, 11000, 71000, 130000, 120000], "Ru from the precursor alone, with no sink for its carbon": [0.81, 42, 960, 100000], "Ru from the precursor alone, if its residues can form solids, and its carbon graphite, with no barrier": [0.81, 42, 960, 11000, 76000, 130000, 120000], "where_the_layer_swings_from_cycle_to_cycle_so_that_the_last_ones'_mean_is_given": "350 to 375 °C", "C left in broken ligands by its first dose": [0, 0, 0, 0.075, 0.91, 4.7, 11], "at_75_°C_where_the_cycles_give_no_growth": {"left_on_each_nm2": {"CO*": 12, "H*": 4.0, "NH*": 0.36}, "most_limiting_step": "CO* → CO(g), in the dose and purge of Ru(chd)(CO)3. Its barrier on the bare face is 2.03 eV. Made ten times faster both ways, it raises the growth a few cycles later from 0.076 to 0.49, the most of 10 tried that pile up no residue. Over the last 20 of 200 more cycles the mean growth is 0.49 with that haste, and 0.08 without."}}, "r²SCAN+rVV10": {"outcomes": {"50 to 75 °C": "no growth of Ru", "100 to 575 °C": "unlimited growth, with solid C favoured", "600 to 650 °C": "unlimited growth, with solid C favoured; the precursor by itself deposits more if its residues can form RuC (which is unstable to its elements at 300 °C, and so stands for an impure film)"}, "°C": [100, 200, 250, 300, 350, 400], "Ru in a cycle": [0.19, 7.0, 190, 2700, 24000, 120000, 120000], "Ru from the precursor alone, with no sink for its carbon": [0.19, 6.9, 190, 2700, 5500, 12000, 57000], "Ru from the precursor alone, if its residues can form solids, and its carbon graphite, with no barrier": [0.19, 6.9, 190, 2800, 25000, 120000, 120000], "C left in broken ligands by its first dose": [0, 0, 0, 0.014, 0.17, 1.1, 3.9], "at_75_°C_where_the_cycles_give_no_growth": {"left_on_each_nm2": {"CO*": 12, "NH3*": 5.0, "N*": 0.74}, "most_limiting_step": "CO* → CO(g), in the dose and purge of Ru(chd)(CO)3. Its barrier on the bare face is 2.22 eV. Made ten times faster both ways, it raises the growth a few cycles later from 0.042 to 0.23, the most of 12 tried that pile up no residue. Over the last 20 of 200 more cycles the mean growth is 0.23 with that haste, and 0.042 without."}}, "optB88-vdW": {"outcomes": {"50 °C": "no growth of Ru", "100 to 550 °C": "unlimited growth, with solid C favoured", "575 to 600 °C": "unlimited growth, with solid C favoured; the precursor by itself deposits more if its residues can form RuC (which is unstable to its elements at 300 °C, and so stands for an impure film)", "625 to 650 °C": "unlimited growth, with solid C favoured"}, "°C": [100, 200, 250, 300, 350, 400], "Ru in a cycle": [2.5, 100, 1900, 130000, 120000], "Ru from the precursor alone, with no sink for its carbon": [2.4, 100, 1900, 18000], "Ru from the precursor alone, if its residues can form solids, and its carbon graphite, with no barrier": [2.4, 100, 1900, 19000, 89000, 130000, 120000], "where_the_layer_swings_from_cycle_to_cycle_so_that_the_last_ones'_mean_is_given": "350 °C", "C left in broken ligands by its first dose": [0, 0, 0, 6.3, 15], "at_50_°C_where_the_cycles_give_no_growth": {"left_on_each_nm2": {"CO*": 12, "NH3*": 4.3, "H*": 1.3}, "most_limiting_step": "CO* → CO(g), in the dose and purge of Ru(chd)(CO)3. Its barrier on the bare face is 1.99 eV. Made ten times faster both ways, it raises the growth a few cycles later from 0.019 to 0.13, the most of 8 tried that pile up no residue. Over the last 20 of 200 more cycles the mean growth is 0.12 with that haste, and 0.019 without."}}, "RPBE": {"°C": [100, 200, 250, 300, 350, 400], "Ru in a cycle": [900, 2800, 4700, 5100], "Ru from the precursor alone, with no sink for its carbon": [900, 2700, 450, 110], "Ru from the precursor alone, if its residues can form solids, and its carbon graphite, with no barrier": [900, 2900, 7600, 12000], "still_changing_in_the_last_cycle": "350 and 400 °C", "C left in broken ligands by its first dose": [0, 0, 0, 0, 0.017, 0.49], "at_75_°C_where_the_cycles_give_no_growth": {"most_limiting_step": "CO* → CO(g), in the dose and purge of Ru(chd)(CO)3. Its barrier on the bare face is 1.65 eV. Made ten times faster both ways, it raises the growth a few cycles later from 0.11 to 0.47, the most of 8 tried that pile up no residue. Over the last 20 of 200 more cycles the mean growth is 0.49 with that haste, and 0.11 without."}}, "rev-vdW-DF2, if every adsorbate crowds every other": {"50 to 75 °C": "no growth of Ru, with solid C favoured", "100 to 125 °C": "unlimited growth, with solid C favoured", "150 to 175 °C": "unlimited growth", "200 to 250 °C": "no growth of Ru", "275 to 425 °C": "unlimited growth", "450 °C": "unlimited growth, with solid C favoured", "475 °C": "no growth of Ru, with solid C favoured", "500 to 575 °C": "unlimited growth, with solid C favoured", "600 °C": "unlimited growth, with solid C favoured; the precursor by itself deposits more if its residues can form RuC (which is unstable to its elements at 300 °C, and so stands for an impure film)", "625 to 650 °C": "unlimited growth, with solid C favoured"}}, "one_simulated_cycle": {"about": "Cycle 100 of rev-vdW-DF2's simulation at 100 °C, on each nm². Only the largest amounts are given.", "doses": [{"dose": "Ru(chd)(CO)3", "gases_given_off_less_taken_up": {"CO(g)": 2.6, "Ru(chd)(CO)3(g)": -0.86, "C6H6(g)": 0.86, "H2(g)": 0.48}, "left_after_its_purge": {"CO*": 12, "N*": 5.5, "H*": 3.6, "NH*": 2.0}}, {"dose": "NH3", "gases_given_off_less_taken_up": {"H2(g)": 0.38, "NH3(g)": -0.0055}, "left_after_its_purge": {"CO*": 12, "N*": 5.6, "H*": 2.9, "NH*": 1.9}}], "atoms_still_piling_up_in_each_cycle": {"H": 0.0088, "N": 0.0055}}, "simulated_window_up_to_400_°C": {"rev-vdW-DF2": "none", "r²SCAN+rVV10": "none", "optB88-vdW": "none", "RPBE": "none", "agreement": "No functional has one.", "rev-vdW-DF2, if every adsorbate crowds every other": "none"}}